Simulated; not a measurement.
{"formula": "PbSe", "space_group": "Fm-3m", "property": "a calculation that gave no result", "of": "the cohesive energy", "method": {"name": "diffusion Monte Carlo on cohesion, starting from the crystal as relaxed in r²SCAN+rVV10", "program": "Quantum ESPRESSO 7.5", "in_general": "Fixed-node diffusion Monte Carlo on LDA's orbitals with ccECP pseudopotentials, extrapolated from two supercells and two time steps, without vibrations or spin–orbit coupling. In our tests this set-up missed twelve simple crystals' measurements without zero-point energy (Goldzak et al., 2022) by 0.05 eV per atom on average and 0.12 at most. r²SCAN's average was 0.06. This set-up missed some compounds of Ti or later groups' metals by up to 0.8. Quantum ESPRESSO gives the crystal's orbitals and size corrections, and QMCPACK its energy. The free atoms are QMCPACK's on PySCF's orbitals, or PySCF's alone for H, Li, Be, Na and Mg. Our own scripts extrapolate the energies."}, "notes": ["Its times may leave out other runs that it had begun."], "structure": {"cell": {"a": 6.14}, "sites": [["Pb", "4a", 0, 0, 0], ["Se", "4b", 0.5, 0.5, 0.5]], "relaxed_in": "r²SCAN+rVV10", "starting_structure": "a measured one from the Crystallography Open Database"}, "notes_on_the_results": {"notes": ["The calculation failed on PbSe in Fm-3m. It has almost no gap in LDA, whose orbitals this tool takes, and the tool is set up only for a clear one."]}, "run_times": {"this_calculation": ["Quantum ESPRESSO, LDA ground states without and with the KZK finite-size correction (2 atoms, 6×6×6 k-mesh, 120 Ry cutoff): 6 s on 16 vCPUs (AMD EPYC)."]}}